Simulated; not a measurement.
{"formula": "TiAsTe", "space_group": "Immm", "property": "phonon-limited electrical resistivity", "method": {"name": "An attempt at harmonic phonons and their coupling to the electrons by linear response in PBEsol, with spin–orbit coupling, and then at the Boltzmann equation, whose result our own script scales to the converged plasma energy", "program": "dft"}, "notes": ["The second relaxation has no spin–orbit coupling.", "It's in PBEsol since we don't run r²SCAN's linear response with spin–orbit coupling."], "caution": "Some of these results are doubtful; see the notes after them.", "structure": {"cell": {"a": 3.597, "b": 5.266, "c": 12.853}, "sites": [["Ti", "4i", 0, 0, 0.3823], ["As", "4g", 0, 0.2469, 0], ["Te", "4j", 0.5, 0, 0.2107]], "relaxed_in": "r²SCAN", "starting_structure": "a measured one from the Crystallography Open Database"}, "values": {"resistivity_300K_microohm_cm": null}, "ground_state": {"method": "r²SCAN", "program": "dft", "energy_above_hull_meV_per_atom": 14, "magnetic_order": "none"}, "notes_on_the_results": {"notes": ["No value is given. It is a semimetal or a poor metal, with a plasma energy of 1.1 eV in PBEsol, whose few carriers depend too much on the functional and the mesh.", "The run's numbers follow all the same. They may be far off.", "The DFT code relaxed the crystal again in PBEsol, where its volume is 3.7% smaller. Linear response gave its harmonic phonons and their coupling to the electrons, with spin–orbit coupling, on a mesh that stands for a supercell 13 Å wide. The electrons' smearing of 0.4 eV, with which the phonons were calculated, can hide a weak charge-density wave. For the sums over the Fermi surface, the phonons and their coupling were interpolated onto a much denser mesh.", "By the Boltzmann equation, phonons give a perfect crystal 65.5 μΩ cm at 300 K, as the inverse of its mean conductivity. It is 54.9 along a, 88.7 along b and 61.3 along c.", "Carriers, in PBEsol: a plasma energy of 1.11 eV, 0.10 states per eV per atom at the Fermi level, and a root mean square speed of 0.31 × 10⁶ m/s. The plasma energy is a root mean square over directions. It is 1.23 along a, 0.810 along b and 1.24 along c. The density of states is averaged over much less than 0.1 eV, and a mean over that range differs from it.", "Scattering: λ = 0.07, and λ_tr = 0.08 with each collision counted by how much it turns the current. Half of λ_tr comes from phonons under 26.6 meV. The lifetime, by Drude's formula, is 60.6 fs.", "In μΩ cm, the resistivity is 1207 λ_tr over the square of the plasma energy in eV, times 0.93 for how fully 300 K excites the phonons, and times 0.92 for the rest: the current favours the states that scatter least, and the bands change within kT of the Fermi level. With only the temperature and the phonons' excitation changed, as in Ziman's formula, it rises by 0.382% per K at 300 K, and falls to 8.02 μΩ cm at 77 K, where that formula errs high. Half of the resistivity at 77 K comes from phonons under 15.4 meV.", "The mean free path, weighted by the current, is 18.6 nm. A square wire 8 nm wide along a, the best of three directions at right angles, would have 157 μΩ cm, if its walls scatter every electron diffusely. Wires in other directions may differ: in our two tests on cubic metals, they gave up to 7% more in NiAl, and about twice as much in ReO₃.", "By Drude's formula, the resistivity is scaled from the plasma energy on the Fermi surface's mesh to the converged one. The mean free path isn't scaled, and its change with the mesh isn't given. With an eighth of the points on the mesh for the Fermi surface, the resistivity comes out 1% lower, and changes by up to 3% along single directions, and the wire's differs by under 1%. The density of states on the mesh for the Fermi surface is 4% below the converged one, so λ is probably about as much too low. The figure that is given for the states at the Fermi level is the converged one, and not the mesh's. The phonons' own mesh wasn't refined. The phonons were calculated directly at none of the wavevectors that would double the primitive cell, so an instability there could be missed."], "on_the_method": {"known_error": "In our tests on 16 heavy metals it gave 0.6 to 1.3 times the measured resistivities, and typically 0.85 times. Those runs had passed the checks that this one failed."}}, "run_times": {"this_property": ["PBEsol single point, 2 runs (6 atoms): 3 s (80 k-points) and 8 s (768 k-points) on 4 vCPUs (Intel Xeon 6975P-C).", "PBEsol relaxation (6 atoms, 432 k-points, 7 steps): 12 s on 4 vCPUs (AMD EPYC 9R45).", "PBEsol+SOC DFPT electron–phonon coupling with its ground state, Boltzmann resistivity and Eliashberg equations (6 atoms, 405 k-points, 15-point q-mesh, 7,680-point fine k- and q-mesh): 13 h on 60 vCPUs (Intel Xeon).", "Together these used 759 vCPU-hours."]}}